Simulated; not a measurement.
{"formula": "Pb2ZrTiO6", "space_group": "P4mm", "property": "refractive index and optical absorption", "method": {"name": "r²SCAN by independent particles, moved to HSE06's gap, without excitons, local fields, phonons or spin–orbit coupling", "program": "dft", "known_error": "In our tests on 54 crystals with direct gaps over 1.2 eV, it missed the refractive index measured below the gap by 3% on average, while Abbe numbers were about a quarter too high, and absorption near the edge was often only half the measured."}, "notes": ["The onsets share the error of HSE06's gap. In our tests on 25 oxides of early transition metals to which it gave 2 to 4 eV, HSE06 missed the measured gap, mostly an edge of absorption, by 0.4 eV on average, and was usually too wide.", "The remaining notes are on the crystal's structure and ground state.", "The gap in r²SCAN is typically 20 to 30% too narrow, by our tests.", "With spin–orbit coupling a gap in r²SCAN is usually too narrow, so it needn't be nearer the real one than the gap without."], "caution": "Some of these results are doubtful; see the notes after them.", "structure": {"cell": {"a": 5.646, "c": 4.325}, "sites": [["Pb", "2c", 0.5, 0, 0], ["Zr", "1a", 0, 0, 0.4384], ["Ti", "1b", 0.5, 0.5, 0.4485], ["O", "1a", 0, 0, 0.8946], ["O", "1b", 0.5, 0.5, 0.8513], ["O", "4d", 0.2583, 0.2583, 0.3535]], "relaxed_in": "r²SCAN", "starting_structure": "a calculated one from the Materials Project"}, "values": {"refractive_index_at_long_wavelengths": 2.36, "electronic_permittivity": 5.58, "refractive_index_at_589_nm": 2.45, "refractive_index_at_589_nm_by_polarisation": {"across c": 2.46, "along c": 2.45}, "birefringence_at_long_wavelengths": 0.003, "birefringence_at_589_nm": 0.008, "abbe_number": 21, "onset_of_direct_absorption_at_1_per_μm_eV": 3.96, "onset_above_band_gap_eV": 0.49, "onset_of_direct_absorption_at_10_per_μm_eV": 4.44, "direct_absorption_at_589_nm_per_μm": 0, "efficiency_of_an_ideal_solar_cell_0.5_μm_thick_by_direct_absorption_percent": 0.0}, "measured": ["Measured on PbZr0.5Ti0.5O3 (perovskite, P4mm): electronic permittivity 5.64 (film, spectroscopic ellipsometry).", "Measured on PbZr0.5Ti0.5O3 (alloy, P4mm): refractive index 2.54 (film, ellipsometry at 633 nm)."], "ground_state": {"method": "r²SCAN", "program": "dft", "energy_above_hull_meV_per_atom": 21, "magnetic_order": "none"}, "notes_on_the_results": {"notes": ["Every transition is moved up by 0.56 eV, which makes the least direct gap 3.94 eV, as in HSE06. The band gap in HSE06 is 3.47 eV, and without phonons nothing is absorbed between the two.", "The transition across r²SCAN's least direct gap, at M, is allowed: its Kane energy 2|p|²/m is 4.0 eV, as a mean over polarisations (6.1 across c and 0.00 along c). That is summed over the 2 transitions within about 0.03 eV of the lowest.", "The polarisations' onsets lie close together: their spread, from where one reaches 1 per μm to where all do, is 0.01 eV.", "Up to 11 eV, the mean ε₂, smoothed, has a peak of 10 at 6.7 eV.", "Spin–orbit coupling, which is left out, narrows the least direct gap by 0.29 eV, and may move the onsets by as much."]}, "run_times": {"this_property": ["HSE06 single point with band energies (10 atoms, 64 k-points, bands at 2 k-points): 33 s on 16 vCPUs (Intel Xeon).", "r²SCAN single point with independent-particle optics, 2 runs (10 atoms, 175 k-points): 14 s (1 k-point for the optics, 27 empty bands) and 3.2 min (41 empty bands) on 4 vCPUs.", "Together these used 23 vCPU-minutes."]}}